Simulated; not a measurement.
{"formula": "Pb3Zn3WO6(PO4)2", "space_group": "P321", "property": "lattice thermal conductivity", "of": {"temperature_K": 300}, "method": {"name": "the phonons' Boltzmann equation with three-phonon, four-phonon and isotope scattering, and wave-like tunnelling between branches, on forces from r²SCAN", "program": "The DFT code, phono3py 4.13 and FourPhonon 1.3, with our own scripts for the force constants", "known_error": "In our tests near 300 K, some in PBEsol, crystals that were too anharmonic for this method or had imaginary modes came out at 0.3 to 4 times the measured value."}, "notes": ["Wavevectors q are in the reciprocal axes of the conventional cell.", "The vibrations are calculated without spin–orbit coupling, which can shift them with such heavy atoms.", "The remaining notes are on the crystal's structure and ground state.", "In a wide-gap oxide of Ti, V, Nb, Ta, Mo or W, the gap in r²SCAN is typically 0 to 15% below the measured edge of absorption, by our tests.", "With spin–orbit coupling a gap in r²SCAN is usually too narrow, so it needn't be nearer the real one than the gap without."], "caution": "Some of these results are doubtful; see the notes after them.", "values": {"conductivity_W_per_m_K": null}, "structure": {"cell": {"a": 8.413, "c": 5.159}, "sites": [["Pb", "3e", 0.4042, 0, 0], ["Zn", "3f", 0.7481, 0, 0.5], ["W", "1a", 0, 0, 0], ["P", "2d", "1/3", "2/3", 0.5523], ["O", "2d", "1/3", "2/3", 0.2574], ["O", "6g", 0.0901, 0.2145, 0.2143], ["O", "6g", 0.1963, 0.7207, 0.6683]], "relaxed_in": "r²SCAN", "starting_structure": "a measured one from the Crystallography Open Database"}, "ground_state": {"method": "r²SCAN", "program": "dft", "energy_above_hull_meV_per_atom": 0, "magnetic_order": "none"}, "notes_on_the_results": {"notes": ["The conductivity isn't settled, since the calculation gives its phonons a mean width of 12.7% of their frequencies, which is too wide for the method, whose limit is 8%. That width may be the method's error, since the crystal has stiff bonds, with phonons up to 1104 cm⁻¹, and where such bonds swing, as in a molecular ion, this method can overstate four-phonon scattering. Without four-phonon scattering, whose calculated rates are unsure once they are so high, the mean width would be 7.6%. The fitted force constants give no imaginary phonon.", "The solution itself came to 0.66 W/(m K), as a mean over directions. That and the figures below may be far off, and count as no values. In our tests, crystals that were too anharmonic mostly came out at 0.4 to 0.9 times their measured conductivities, but CuI at 4 times. The force constants were fitted to the forces in 62 randomly displaced supercells, with Born charges found by perturbation theory with r²SCAN.", "By direction, the solution came to 0.63 W/(m K) in the plane of a and b, and 0.71 along c.", "The heat capacity is 2.25 MJ/(m³ K). In displacements as large as classical thermal motion's, the cubic forces are 15% of the harmonic ones. The strongest bonds set that figure, which says little of a loosely held atom. Over all the modes, most of which carry little heat, the phonons' widths are on average 12.7% of their frequencies, and would be 7.6% without four-phonon scattering. Four-phonon collisions make 30% of the scattering of those that carry the heat.", "Half of the heat is carried by phonons below 49 cm⁻¹, and nine tenths below 517, in a spectrum that reaches 1104 and whose widest gap runs from 811 to 945. Half is carried by free paths of over 0.69 nm, in modes that hold 3.5% of the heat capacity. Half is carried by phonons that are faster than 1.2 km/s, and half by those that live longer than 0.64 ps. These medians follow whichever modes still carry the heat, so more scattering can raise them.", "By frequency, in steps of 100 cm⁻¹ from zero, the shares of the heat are 58, 19, 7, 2, 3 and 7%, with 5% above 600. By branch, counted from the lowest at each wavevector, the first 6 carry 11, 27, 6, 3, 4 and 0%, and the other 63 together 48%.", "These are the 8 modes with the largest shares of the heat on this mesh of 225 wavevectors, each with its number of equivalent wavevectors, its frequency, speed and lifetime, and their joint share: branch 2 at q = (1/5, 0, 0), ×6, 20 cm⁻¹, 1.8 km/s, 6.3 ps, 8.3%; branch 2 at q = (0, 1/5, 1/9), ×6, 25 cm⁻¹, 1.8 km/s, 5.1 ps, 5.2%; branch 2 at q = (1/5, 0, 1/9), ×6, 26 cm⁻¹, 1.9 km/s, 3.1 ps, 3.6%; branch 1 at q = (1/5, 0, 1/9), ×6, 22 cm⁻¹, 1.7 km/s, 3.6 ps, 3.4%; branch 2 at q = (0, 0, 1/9), ×2, 14 cm⁻¹, 2.1 km/s, 6.8 ps, 3.2%; branch 1 at q = (1/5, 0, 0), ×6, 16 cm⁻¹, 1.6 km/s, 2.4 ps, 2.2%; branch 3 at q = (0, 0, 1/9), ×2, 32 cm⁻¹, 4.2 km/s, 0.95 ps, 1.7%; branch 5 at q = (1/5, 0, 1/9), ×6, 47 cm⁻¹, 2.2 km/s, 0.96 ps, 1.5%. The modes nearest Γ also stand for the longer waves that the mesh misses, so their shares, and those of the lowest frequencies, depend on the mesh. The four-phonon rates are sampled at random, so the lifetime and share of a mode that is scattered mostly that way can be far off.", "It would be 21% higher without four-phonon scattering, the same with one isotope of each element, and the same by relaxation times, which treat every collision as resisting the flow. Tunnelling between modes gives 74% of it, or 0.49 W/(m K), which is left out of the shares of the heat above. Our own correction for the longest sound waves, which phono3py's mesh samples poorly, gives 3% of the conductivity. In grains of 100 nm, whose walls scatter every phonon, it is 0.65 W/(m K), or 98% as much. That includes 0.49 W/(m K) of tunnelling, which was calculated again with the walls' scattering added to the modes' widths. Of the heat in those grains, tunnelling aside, half is carried below 56 cm⁻¹ and nine tenths below 540, and the lowest three branches carry 43%. With tunnelling, the conductivity within such a grain is 0.63 W/(m K) along a, 0.63 along b and 0.70 along c. Tunnelling isn't calculated again for the mean values without four-phonon scattering and with one isotope of each element, but is held at 0.49 W/(m K).", "By the fitted force constants, the lowest optical mode at Γ is 35 cm⁻¹, moving the atoms mostly perpendicular to c, with 81% of its kinetic energy on Pb; and the lowest mode of the waves that double the cell, at M, is 25 cm⁻¹, with 82% of its kinetic energy on Pb and 10% on O. Under 40 cm⁻¹ the fit can be off by tens of cm⁻¹, and can hide a weak instability. A mode can be low because its atoms are heavy, so these shares needn't show which atom is held most loosely.", "At 300 K its phonons are strongly damped. Heat then also shifts their frequencies, which is left out, and can change the value by a third or more. The widths and the four-phonon share may be too high, and the conductivity too low, since the crystal has stiff bonds, with phonons up to 1104 cm⁻¹, and where such bonds swing, as in a molecular ion, this method can overstate four-phonon scattering.", "A separate calculation of its harmonic spectrum, by frozen waves, found no imaginary mode at its own wavevectors."]}, "run_times": {"this_property": ["Drawing of randomly displaced supercells: 2 s on 4 vCPUs (AMD EPYC).", "r²SCAN single point, 64 runs: from 6 s (69 atoms, 4 k-points) to 32 s (115 atoms, 2×2×2 k-mesh) on 16 vCPUs (AMD EPYC), summing to 16 min.", "r²SCAN single point, 2 runs (92 atoms, 2 k-points): 22 s each on 4 vCPUs (AMD EPYC).", "r²SCAN DFPT permittivity and Born charges with their ground state (23 atoms, 36 k-points, further k-points of its own for the field's response): 21 s on 16 vCPUs (AMD EPYC).", "phono3py and FourPhonon, phonon Boltzmann transport with three-phonon scattering and randomly sampled four-phonon processes, after a fit of force constants to given forces (23 atoms, 225 three-phonon q-points): 3.9 min on 16 vCPUs (AMD EPYC).", "Together these used 5.6 vCPU-hours."]}}